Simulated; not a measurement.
{"formula": "Sn", "space_group": "Fd-3m", "property": "dilute substitutional solute", "of": {"solute": "Si"}, "method": {"name": "r²SCAN supercell, relaxed in a fixed cell and corrected for its strain", "program": "dft", "known_error": "In pure non-magnetic metals, plain r²SCAN missed 22 measured heats of solution by 0.13 eV on average and up to 0.5, 32 changes of volume by 0.6 Å³ and up to 3.8, with transition metals' the worst, and 18 bindings with a vacancy by 0.07 eV and up to 0.2, and all three heats at saturation were 0.3 to 0.7 eV too high."}, "notes": ["One atom of Si took the place of one of Sn in a supercell of 54 atoms that repeats every 13.9 Å, and the atoms were relaxed in the fixed cell.", "No site between the atoms was calculated. Each relaxation kept its starting symmetry, so a lower form with less would have been missed. Zero-point motion and the entropy of vibrations are left out.", "The values leave out spin–orbit coupling."], "caution": "Some of these results are doubtful; see the notes after them.", "structure": {"origin_choice": 2, "cell": {"a": 6.566}, "sites": [["Sn", "8a", 0.125, 0.125, 0.125]], "relaxed_in": "r²SCAN", "starting_structure": "a measured one from the Crystallography Open Database"}, "values": {"replaces": "Sn", "heat_of_solution_from_its_element_eV": 0.53, "heat_of_solution_at_saturation_eV": 0.53, "change_of_volume_Å3_per_solute_atom": -17.9, "strongest_binding_with_a_neighbouring_vacancy_eV": null}, "ground_state": {"method": "r²SCAN", "program": "dft", "energy_above_hull_meV_per_atom": 0, "magnetic_order": "none"}, "notes_on_the_results": {"notes": ["With a vacancy of Sn at 2.84 Å, a check fails. The electrons or holes that it frees crowd the bands of so small a supercell, which can make its energy far too high. So any figure below for the binding energy is only as calculated, and doesn't count as a value.", "Its heat of solution is 0.53 eV, counted from Si (space group Fd-3m). None of the compounds of Si that were calculated would form first, so the heat at saturation is the same. The higher that is, the less dissolves.", "Relaxing moves the nearest atoms: 4 Sn by 0.16 Å inwards on average. By the cell's stress and the host's bulk modulus, each atom of Si would shrink the crystal by 17.9 Å³, or 51% of a mean atom's volume. For the fixed cell's strain, 0.01 eV has been taken off its energy there. No moment was put on the solute.", "Its binding energy with a vacancy of Sn at 2.84 Å is −0.34 eV, so they repel. There the Si moves 0.24 Å away from the empty site. That is counted from the solute and the vacancy in cells of their own, with every cell corrected for its strain.", "Only the neutral solute was calculated. The host's bands only touch or overlap slightly, so the real crystal may have a gap, and a charged solute may then cost less.", "The remaining notes are on the crystal's structure and ground state.", "The ground state's bands, in r²SCAN, touch or overlap only slightly, and that functional can close a real gap."]}, "run_times": {"this_property": ["Choice of a supercell: 7 s on 16 vCPUs (Intel Xeon).", "r²SCAN single point, 3 runs (2 atoms, 15×15×15 k-mesh): 4 to 6 s each on 4 vCPUs (AMD EPYC), summing to 15 s.", "r²SCAN single point, 3 runs (5×5×5 k-mesh): from 63 s to 1.8 min (both of those: 53 atoms) on 16 vCPUs (AMD EPYC), summing to 4.0 min.", "r²SCAN relaxation in a fixed cell, 6 runs (2×2×2 k-mesh): from 20 s (54 atoms, 4 steps) to 34 s (53 atoms, 7 steps) on 16 vCPUs, summing to 2.8 min.", "Together these used 1.9 vCPU-hours.", "Its runs, timed or not, include those on the perfect crystal, but not any shared ones behind its elements' energies and its competing phases."]}}